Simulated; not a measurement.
{"formula": "Ag5PuBr12", "space_group": "C2/m", "property": "electric field gradients and quadrupole couplings", "method": {"name": "r²SCAN+rVV10", "program": "dft", "known_error": "In our tests on 74 crystals, none a known magnet or with a U, 83 quadrupole couplings lay typically 10% from the measured ones, but small ones can be far off, and in four salts with nearly degenerate d orbitals Fe's Mössbauer splittings were mostly 1.6 to 3 times too large."}, "notes": ["The gradients are for atoms at rest. Vzz is the tensor's principal value of largest size. A coupling is the size of eQVzz/h, for the isotope's tabulated quadrupole moment Q (Stone, IAEA, INDC(NDS)-0833, 2021). A site's number counts its element's sites in the structure's order.", "Spin–orbit coupling is left out, which can move the gradients at and beside Pu. In our tests it moved some heavy elements' by next to nothing, and Bi's in Bi₂Se₃ by over half.", "The gradients are those of the magnetic state, whose order, uneven filling of the orbitals or slight distortion can give a site a gradient or an asymmetry that the structure's symmetry forbids. Where it makes a site's atoms differ, the largest is given. An NQR line leaves out the hyperfine field of that order, which would split it.", "The remaining notes are on the crystal's structure and ground state.", "A partly filled 5f shell has several states in r²SCAN, and a calculation can end in one that is up to 0.1 eV per atom above the lowest, with another gap and another ranking of the magnetic orders.", "r²SCAN puts the filled 5f levels of plutonium too high and the empty ones too low, so the real gap may be much wider than r²SCAN's, as it was by 1.5 to 2 eV in our tests of three dioxides.", "r²SCAN+rVV10 can choose the wrong magnetic order, or give one to a crystal that really has none."], "caution": "The crystal's structure or ground state is in some doubt; see the notes after the results.", "values": {"sites": {"Ag1": {"Vzz_1e21_V_per_m2": 7.26, "asymmetry": 0.06}, "Ag2": {"Vzz_1e21_V_per_m2": 7.31, "asymmetry": 0.02}, "Ag3": {"Vzz_1e21_V_per_m2": -1.24, "asymmetry": 0.03}, "Pu": {"Vzz_1e21_V_per_m2": null}, "Br1": {"Vzz_1e21_V_per_m2": -4.23, "asymmetry": 0.14, "Vzz_axis": "at 55° to its shortest bond (to Pu)", "isotope": "79Br", "quadrupole_coupling_size_MHz": 31.6, "highest_NQR_line_MHz": 15.8}, "Br2": {"Vzz_1e21_V_per_m2": 20.6, "asymmetry": 0.12, "Vzz_axis": "towards a neighbouring Ag", "isotope": "79Br", "quadrupole_coupling_size_MHz": 154, "highest_NQR_line_MHz": 77.0}, "Br3": {"Vzz_1e21_V_per_m2": 4.97, "asymmetry": 0.6, "Vzz_axis": "at 27° to its shortest bond (to Pu)", "isotope": "79Br", "quadrupole_coupling_size_MHz": 37.1, "highest_NQR_line_MHz": 19.6}, "Br4": {"Vzz_1e21_V_per_m2": 20.4, "asymmetry": 0.06, "Vzz_axis": "towards a neighbouring Ag", "isotope": "79Br", "quadrupole_coupling_size_MHz": 152, "highest_NQR_line_MHz": 76.2}}}, "structure": {"cell": {"a": 6.688, "b": 12.122, "c": 12.561, "beta": 97.3}, "sites": [["Ag", "2a", 0, 0, 0], ["Ag", "4g", 0, 0.3332, 0], ["Ag", "4h", 0, 0.1621, 0.5], ["Pu", "2d", 0, 0.5, 0.5], ["Br", "4i", 0.1391, 0, 0.3634], ["Br", "4i", 0.2788, 0, 0.877], ["Br", "8j", 0.129, 0.3365, 0.3686], ["Br", "8j", 0.222, 0.1672, 0.1238]], "relaxed_in": "r²SCAN+rVV10", "starting_structure": "a calculated one from the Alexandria database"}, "ground_state": {"method": "r²SCAN+rVV10", "program": "dft", "energy_above_hull_meV_per_atom": 29, "magnetic_order": "antiferromagnetic"}, "notes_on_the_results": {"notes": ["In 10²¹ V/m², Vzz comes out as +15.6 (asymmetry 0.35) at Pu. That isn't given as a value, since the f shell may be partly filled, and this calculation can't be relied on for which of its orbitals are filled.", "By Löwdin's projections, Br2's p orbital along the axis of Vzz holds 1.68 electrons, and the two across it 1.85 each on average; Br3's p orbital along the axis of Vzz holds 1.73 electrons, and the two across it 1.79 each on average; Br4's p orbital along the axis of Vzz holds 1.68 electrons, and the two across it 1.85 each on average. These counts move charge from anions to cations, so they compare only between sites with like neighbours, and to about 0.03 electron. In our tests an imbalance of under 0.2 electron followed the gradient poorly.", "The remaining notes are on the crystal's structure and ground state.", "The ground state's moments on plutonium are the spins alone, without the orbital moments that spin–orbit coupling brings. The real moments on plutonium, and their order, may be quite different, or they may vanish.", "The ground state's band edges weren't searched for again with spin–orbit coupling, so its gap with that may be too wide."]}, "run_times": {"this_property": ["r²SCAN+rVV10 single point with electric field gradients (36 atoms, 96 k-points, spin-polarised): 8.0 min on 16 vCPUs (Intel Xeon).", "r²SCAN+rVV10 single point (36 atoms, 96 k-points, spin-polarised): 9.4 min on 16 vCPUs (Intel Xeon).", "Together these used 4.6 vCPU-hours."]}}